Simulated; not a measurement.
{"step": "CHNH2* → CHNH* + H*", "face": "NiSi(010)", "about": "Part of a network of reactions for the thermal atomic layer deposition of NiSi on itself. The slab was cut from the crystal at rev-vdW-DF2's lattice (a = 5.156, b = 3.364, c = 5.600 Å), and is 6.7 Å thick, with its lowest 40% of atoms held and Ni and Si outermost. In rev-vdW-DF2 its surface energy is 16% above that of the lowest face that was tried, (111), at chemical potentials midway between those of the film's equilibria with its two neighbouring solids. In rev-vdW-DF2's tests of this slab with Cl, CO and an adatom, a finer k-mesh than the energies' moved an energy of adsorption by up to 0.01 eV (0.9%), a wider cell (where the site was the same) by 0.05 eV (3.9%), and more held layers by 0.03 eV (2.3%), where the percentages are of those energies' mean size. Large adsorbates in the wide cell also shift the top atoms sideways, by up to 0.5 Å, which those tests don't cover. ", "method": "Plane-wave PAW DFT in our DFT code. rev-vdW-DF2 made the structures and vibrations, from starts that learned potentials proposed, and r²SCAN+rVV10, optB88-vdW and RPBE are single points on those structures. optB88-vdW is close kin to rev-vdW-DF2, so their agreement shows little, and RPBE has no dispersion, so it binds large fragments too weakly. A star marks what is adsorbed. Each fragment is alone in its cell on a clean face, where a film that grows is crowded and rough. Energies are electronic, with no zero-point energy unless they say so. The slab is Ni40Si40, with its lowest 32 atoms held, in a cell of 1.16 nm² by 22.5 Å, with a dipole correction. Its k-mesh is 2×2 shifted for structures and 3×3 shifted for energies, which are extrapolated from a Gaussian smearing of 0.2 eV. Each energy had a search for lower electronic states. rev-vdW-DF2's also tested for a magnet, and the other methods have spin only where it found one. Wavenumbers are with the slab held still, so by the reduced mass the stretch of a bond to one of its atoms is too low, by up to about half where that atom is much the lighter. Reactants and products are each at their lowest found, and apart, from runs that aren't among those timed here. Atoms count as bonded within 1.22 times the sum of their covalent radii plus 0.1 Å, and hollows of different stacking aren't told apart.", "search": "The learned potential PET-MAD began 18 scans and 40 guesses with the bonds half made, and refined the lowest, which it also tried at 24 other places. Another learned potential climbed from 32 copies of the lowest tops. DFT tried 1 of the lowest paths, and a lower one may exist. Moves between sites and conformers are taken to be faster than the step. One calculator jumped between all these structures, which is the likely cause of any warning on its trajectory's energy.", "known_errors": ["Against 15 barriers of small molecules on Ru, Rh, Ir and NiAl, derived from measurements (three are those of functionals that match molecular beams, one of them RPBE), the mean absolute error was 0.41 eV (46% of the mean size) in rev-vdW-DF2, 0.50 (55%) in r²SCAN+rVV10, 0.35 (39%) in optB88-vdW and 0.16 (18%) in RPBE. On average rev-vdW-DF2 put the 7 from the gas 0.56 eV (77%) too low, the 5 splittings on the surface 0.29 eV (31%) too low and the 3 recombinations 0.28 eV (22%) too high. In rev-vdW-DF2, 29 differences between them of over 0.2 eV (0.87 on average) were 58% off, and 86% had the right sign. So rev-vdW-DF2 missed our pass mark (0.2 eV and 25%, with differences under 50% off and 85% right in sign). RPBE met it. Trends between faces are barely tested. No measured case had a halogen, a precursor or a large ligand, or was on Mo or a silicide.", "A random 162 steps were searched again on PET-MAD alone, about three times as hard and from another seed. In rev-vdW-DF2 its top was over 0.1 eV lower (about 14% of a typical barrier) in 24, and that much higher in 11. Only 10 of the lower ones were converged saddles that lead to the products, and those were at most 0.5 eV lower.", "As a test of the program alone, VASP made r²SCAN+rVV10 single points on the same structures for 1099 steps of smaller fragments without spin. Its barriers differed from our DFT code's by a mean 0.004 eV (0.6% of their mean size), and by at most 0.03."], "outcome": "The top is a saddle that was converged on DFT's forces, with a negative curvature along its mode. DFT relaxations from its two sides gave the structures before and after it. Those could stop at 0.05 eV/Å, so either may be a shelf and no true minimum.", "top_above_the_reactants_eV": {"rev-vdW-DF2": 0.85, "r²SCAN+rVV10": 0.89, "optB88-vdW": 0.88, "RPBE": 0.92, "range": "0.07 eV, 8% of their mean size (0.04 eV without RPBE)"}, "reaction_energy_eV": {"rev-vdW-DF2": -0.16, "r²SCAN+rVV10": -0.25, "optB88-vdW": -0.19, "RPBE": -0.11, "range": "0.14 eV, 79% of their mean size (0.09 eV without RPBE)", "signs": "agree"}, "rates": {"about": "By transition-state theory, at kT/h over the highest in free energy of the top and the two sides, with no tunnelling, diffusion or count of equivalent paths. Where two fragments meet, a constant is per site, and is to be multiplied by both coverages. The adsorbate's atoms vibrate harmonically on a rigid slab, with imaginary modes and those under 50 cm⁻¹ raised to that, which understates the entropy of what is loosely bound.", "°C": [200, 300, 400], "forward": {"rev-vdW-DF2_zero_point_change_to_the_top_eV": -0.2, "rev-vdW-DF2_prefactor_over_the_top_at_300_°C_per_s": "7.5e+12", "log10_rate_constant_per_s": {"rev-vdW-DF2": [5.9, 7.1, 8.0], "r²SCAN+rVV10": [5.5, 6.8, 7.8], "optB88-vdW": [5.5, 6.9, 7.8], "RPBE": [5.1, 6.5, 7.5], "range": [0.8, 0.6, 0.5], "range_without_RPBE": [0.4, 0.3, 0.2]}}, "backward": {"rev-vdW-DF2_zero_point_change_to_the_top_eV": -0.05, "rev-vdW-DF2_prefactor_over_the_top_at_300_°C_per_s": "3.4e+12", "log10_rate_constant_per_s": {"rev-vdW-DF2": [2.3, 4.1, 5.3], "r²SCAN+rVV10": [0.9, 2.9, 4.3], "optB88-vdW": [1.6, 3.5, 4.8], "RPBE": [2.0, 3.9, 5.2], "range": [1.4, 1.2, 1.0], "range_without_RPBE": [1.4, 1.2, 1.0]}}}, "in_rev-vdW-DF2": {"apart": {"CHNH2*": "C to 2 Si; N to 1 Ni", "CHNH*": "C to 1 Ni and 1 Si; N to 1 Si", "H*": "H to 1 Si"}, "along_the_path": {"before": {"eV_against_the_top_on_the_structures_mesh": -0.64, "parting_N3–H5_Å": 1.04, "bonded": "C to 1 Ni and 1 Si; N to 1 Si"}, "top": {"eV_against_the_top_on_the_structures_mesh": 0.0, "parting_N3–H5_Å": 1.43, "bonded": "C to 1 Ni and 1 Si; N to 1 Si; H to 1 Si"}, "after": {"eV_against_the_top_on_the_structures_mesh": -1.0, "parting_N3–H5_Å": 2.98, "bonded": "C to 1 Ni and 1 Si; N to 1 Si; H to 1 Si"}}, "at_the_top": {"bonds_to_the_slab_Å": {"C1–Si(s)": [1.89], "C1–Ni(s)": [2.07], "N3–Si(s)": [1.85], "H5–Si(s)": [1.78]}, "own_bonds_Å": {"C1–H2": 1.1, "C1–N3": 1.43, "N3–H4": 1.03}, "bader_charge_e": -1.31, "bader_charges_e": {"C1": -0.45, "H2": 0.04, "N3": -1.29, "H4": 0.38, "H5": 0.01}, "work_function_eV": {"clean": 5.01, "with_it": 4.52}, "d_band_centre_of_the_bonded_atoms_when_clean_eV": -1.77, "largest_move_of_a_slab_atom_Å": 0.16, "wavenumbers_cm-1": "1378i 277 347 389 456 596 696 771 971 1041 1127 1204 1303 3003 3320", "structure_Å": "C1 0.00 0.00 1.36; H2 0.45 -0.19 2.35; N3 -1.01 1.01 1.40; H4 -1.49 1.08 2.31; H5 -0.51 2.35 1.23; Si(s) -0.01 -1.38 0.08; Ni(s) 1.48 0.33 -0.05; Si(s) -2.11 1.18 -0.08; Si(s) -0.01 3.66 0.14"}}, "run_times": ["a search for a fragment's poses with the learned potential PET-MAD (85 atoms): 243 s on 16 vCPUs (Intel Xeon).", "a search for a step's saddles with the learned potential PET-MAD (85 atoms): 737 s on 16 vCPUs (AMD EPYC).", "rev-vdW-DF2 search for a saddle and its ends in our DFT code, with the learned potential PET-MAD choosing the steps (85 atoms): 335 s on 16 vCPUs (AMD EPYC).", "rev-vdW-DF2 relaxation of a slab in our DFT code (80 atoms): 40 s on 16 vCPUs (Intel Xeon).", "rev-vdW-DF2 single point on a slab in our DFT code, with a search for lower electronic states, 3 runs (80 to 85 atoms): 25 to 482 s each on 16 vCPUs (AMD EPYC, Intel Xeon).", "r²SCAN+rVV10 single point on a slab in our DFT code, with a search for lower electronic states, 2 runs (80 to 85 atoms): 243 to 268 s each on 16 vCPUs (Intel Xeon).", "optB88-vdW single point on a slab in our DFT code, with a search for lower electronic states, 2 runs (80 to 85 atoms): 48 to 52 s each on 16 vCPUs (AMD EPYC, Intel Xeon).", "RPBE single point on a slab in our DFT code, with a search for lower electronic states, 2 runs (80 to 85 atoms): 28 to 71 s each on 16 vCPUs (AMD EPYC).", "searches for saddles and their ends with a learned potential, and not DFT (85 atoms): 16 s on one shared H100.", "rev-vdW-DF2 force constants of an adsorbate by finite differences in our DFT code (85 atoms): 449 s on 16 vCPUs (AMD EPYC)."]}